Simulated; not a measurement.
{"formula": "Er5Tl3", "space_group": "I4/mcm", "property": "Bader charges", "method": {"name": "r²SCAN, with Bader's analysis of the density", "program": "our DFT code", "known_error": "In our tests on ten compounds of lanthanides with 4f in the core, our DFT code's charge on the lanthanide was 0.03 to 0.08 e higher than VASP's, and no other element's differed by more."}, "notes": ["Sites are numbered by element in the order of the structure's list, and are given only where an element's atoms differ by 0.05 e or more.", "A Bader charge is not an oxidation state: in a salt it's usually smaller, and in an alloy it also counts how the atoms share the space.", "Our own script averages the atoms' charges, and gives any maximum of the density on a bond between two like atoms of a non-metal or metalloid to those atoms.", "Electrons between the atoms, as in an electride, count as an atom's unless the density has a maximum there.", "The values leave out spin–orbit coupling.", "The remaining notes are on the crystal's structure and ground state.", "Er is calculated as trivalent, with its 4f electrons held in the core, so their moment and levels are left out. Its PAW file is pslibrary's, regenerated with an added f projector that was set by agreement with VASP.", "The ground state's values with spin–orbit coupling are our DFT code's without it, plus the changes that VASP finds in r²SCAN, since our DFT code can't add it with our PAW files that hold 4f electrons in the core."], "values": {"mean_charges_e": {"Er": 1.3, "Tl": -2.11}, "charges_of_unlike_sites_e": {"Er1": 1.45, "Er2": 1.26, "Tl1": -2.4, "Tl2": -1.96}, "mean_basin_volumes_Å3": {"Er": 20.8, "Tl": 38.9}, "electrons_outside_the_atoms_per_formula_unit": null}, "structure": {"cell": {"a": 7.928, "c": 14.146}, "sites": [["Er", "4c", 0, 0, 0], ["Er", "16l", 0.1604, 0.6604, 0.1512], ["Tl", "4a", 0, 0, 0.25], ["Tl", "8h", 0.3646, 0.8646, 0]], "relaxed_in": "r²SCAN", "starting_structure": "a calculated one from the Materials Project"}, "ground_state": {"method": "r²SCAN", "program": "our DFT code", "energy_above_hull_meV_per_atom": 27, "magnetic_order_without_4f_moments": "none"}, "notes_on_the_results": {"notes": ["The density has maxima away from the nuclei, whose electrons belong to no atom.", "Some maxima of the density away from the nuclei are so faint that a small change of the density could remove them, so we give no value for the electrons outside the atoms. Summed over a formula unit's atoms, the charges equal the number of those electrons, so the mean charges share that doubt.", "The remaining notes are on the crystal's structure and ground state.", "Another structure of this formula, one from the Materials Project in space group P6_3/mcm, lies 19 meV per atom below the crystal.", "Its lanthanide's own metal may have a lower magnetic order or stacking than we have counted, which could raise the energy above the hull slightly.", "In r²SCAN the crystal came out without moments, but a metal with much Er can have a lower state with weak 5d moments, as the element has. Its formation energy, and any height above the hull, would then be slightly too high."]}, "run_times": {"this_property": ["Our DFT code, r²SCAN single point with Bader charges (16 atoms, 200 k-points): 50 s on 4 vCPUs (AMD EPYC)."]}}